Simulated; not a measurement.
{"formula": "Cs2LiAmAt6", "space_group": "Fm-3m", "property": "Bader charges", "method": {"name": "r²SCAN+rVV10, with Bader's analysis of the density", "program": "our DFT code", "known_error": "In our tests on over 100 crystals, our DFT code's and VASP's mean charges of an element differed by 0.01 e in the median, and by about 0.3 e at most, in perchlorates, where our DFT code's match a calculation with all the electrons."}, "notes": ["A Bader charge is not an oxidation state: in a salt it's usually smaller, and in an alloy it also counts how the atoms share the space.", "Our own script averages the atoms' charges, and gives any maximum of the density on a bond between two like atoms of a non-metal or metalloid to those atoms.", "The values leave out spin–orbit coupling.", "The remaining notes are on the crystal's structure and ground state.", "Nearly all the compounds of Am and At from which the hull is built are copies of like elements' compounds, so a missing competing phase is likelier than usual.", "Spin–orbit coupling, left out unless a result names it, is strong in At. In our r²SCAN tests it raised four astatides' formation energies by 0.2 eV per At atom, lowered KAtF₄'s by as much, and narrowed the astatides' gaps by up to 0.9 eV.", "A partly filled 5f shell has several states in r²SCAN, and a calculation can end in one that is up to 0.1 eV per atom above the lowest, with another gap and another ranking of the magnetic orders. In our tests, r²SCAN's volumes for metals with moments on americium ran from 4 to 15% too large. In our tests against measurement, r²SCAN bound trivalent americium too weakly, by about 0.8 eV for each Am atom, and tetravalent by 0.4. So it can make americium divalent where it really isn't.", "The ground state's moments on americium are the spins alone, without the orbital moments that spin–orbit coupling brings. In trivalent americium, the usual kind, the orbital moment cancels the spin, so americium may really have no moment.", "r²SCAN+rVV10 can choose the wrong magnetic order, or give one to a crystal that really has none."], "caution": "The crystal's structure or ground state is in some doubt; see the notes after the results.", "structure": {"cell": {"a": 12.276}, "sites": [["Cs", "8c", 0.25, 0.25, 0.25], ["Li", "4a", 0, 0, 0], ["Am", "4b", 0.5, 0.5, 0.5], ["At", "24e", 0.2432, 0, 0]], "relaxed_in": "r²SCAN+rVV10", "starting_structure": "a guess, made by putting other elements into another crystal's structure, with its cell estimated from like compounds, by learned potentials and a fit to DFT's volumes"}, "values": {"mean_charges_e": {"Cs": 0.84, "Li": 0.9, "Am": 1.58, "At": -0.69}, "mean_basin_volumes_Å3": {"Cs": 44.5, "Li": 4.1, "Am": 22.9, "At": 57.7}}, "ground_state": {"method": "r²SCAN+rVV10", "program": "our DFT code", "energy_above_hull_meV_per_atom": 19, "magnetic_order": "antiferromagnetic", "kind_of_order_is_decided_in_this_method": false}, "notes_on_the_results": {"notes": ["The remaining notes are on the crystal's structure and ground state.", "Relaxing the crystal in its magnetic order failed or led to another order, so its structure is not its own minimum.", "In r²SCAN+rVV10, a gap as narrow as this crystal's is often half the real one, or less."]}, "run_times": {"this_property": ["Our DFT code, r²SCAN+rVV10 single point with Bader charges (40 atoms, 64 k-points, spin-polarised): 19 min on 32 vCPUs (Intel Xeon)."]}}